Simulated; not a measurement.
{"formula": "NiHg4", "space_group": "Im-3m", "property": "surface energy and work function", "of": {"face": "(1 1 0)", "termination": "half a plane of Hg, with NiHg2 at 2.15 Å beneath it as cut"}, "method": {"name": "r²SCAN on a slab", "program": "dft", "known_error": "In our r²SCAN tests, work functions were 0.2 eV too low on average and up to 0.7 (37 faces of 16 crystals), and five elements' mean surface energies within 21% of measurement; compounds' are untested."}, "notes": ["The slab has no spin, so any moment that Ni would take up at the face is left out.", "The surface stress is rough: in our test on one face of a metal, it went from 0.8 to 1.9 N/m with the mesh and the thickness.", "The cut leaves half of one plane on each side, and a face that ends in a whole plane can have very different values.", "The cut breaks 23.0 Hg–Hg (3.04 Å) and 7.7 Ni–Hg (2.63 Å) bonds per nm², for the two new faces together.", "The slab is bare and stoichiometric. A learned potential (PET-OMat) chose its cut and starting positions, from which r²SCAN relaxed it. A reconstruction may have been missed, and no other thickness was tried.", "The values leave out spin–orbit coupling."], "caution": "Some of these results are doubtful; see the notes after them.", "structure": {"cell": {"a": 6.075}, "sites": [["Ni", "2a", 0, 0, 0], ["Hg", "8c", 0.25, 0.25, 0.25]], "relaxed_in": "r²SCAN", "starting_structure": "a calculated one from the Materials Project", "slab": {"atoms": 20, "thickness_A": 17.2, "surface_cell": {"a": 5.26, "b": 5.26, "gamma": 109.5}}}, "values": {"surface_energy_J_per_m2": 0.68, "work_function_eV": 3.79, "tensile_surface_stress_averaged_over_directions_N_per_m": 0.3, "outer_atoms_move_out_from_slab_middle_A": {"Hg": 0.28}}, "ground_state": {"method": "r²SCAN", "program": "dft", "energy_above_hull_meV_per_atom": 0, "magnetic_order": "none"}, "notes_on_the_results": {"notes": ["Relaxing moves Hg atoms by up to 1.4 Å, so the values are of a face that has rearranged, and may no longer end as it was cut."]}, "run_times": {"this_property": ["The learned potential PET-OMat, first guess at the structure, which DFT may not use (5 atoms): 8 s on 4 vCPUs (AMD EPYC).", "The learned potential PET-OMat, screening and relaxations of candidate slabs, 3 runs (at most 112 atoms): from 34 s (1 face) to 2.5 min (7 faces) on 16 vCPUs, summing to 3.8 min.", "r²SCAN relaxation in a fixed cell, 4 runs (cell with vacuum): from 35 s (20 atoms, 49 k-points, 5 steps) to 91 s (30 atoms, 35 k-points, 6 steps) on 16 vCPUs (AMD EPYC), summing to 4.4 min.", "r²SCAN single point, 5 runs: from 40 s (20 atoms, 121 k-points, cell with vacuum) to 79 s (30 atoms, 77 k-points, cell with vacuum) on 16 vCPUs (AMD EPYC), summing to 4.7 min.", "r²SCAN single point, 2 runs (5 atoms): 48 s (1,782 k-points) and 52 s (1,936 k-points) on 4 vCPUs (AMD EPYC).", "Together these used 3.6 vCPU-hours.", "These runs were for 4 cuts of its faces together."]}}